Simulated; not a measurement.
{"formula": "AgAu7Ga2Sb2", "space_group": "I4/mmm", "property": "relaxed structure and formation energy", "method": {"name": "r²SCAN", "program": "dft", "known_error": "On alloys and other crystals with few anions or none in our tests, it missed measured formation enthalpies by 0.05 eV per atom and volumes by 1.5% on average. Its competing phases and elements may have used any of our builds. Put on one zero, their energies agreed within 0.13 meV per atom in nine of ten, but about one magnetic run in fifty ended in another state."}, "notes": ["A learned potential took the relaxation's first steps, and DFT finished it. No distortion of lower symmetry was looked for, except any that an order of spins or orbitals brings, so the crystal may be unstable against one.", "The values with spin–orbit coupling rest on a further run, with no atom moved. All the others leave it out.", "The hull is built from a list of measured and predicted phases of these elements, in the same method. Most of those were relaxed by a learned potential and then loosely by DFT, which in a few left the potential's cell as it was.", "In our tests the cohesive energies of 22 transition metals missed by 0.4 eV per atom on average, and a compound carries its elements' errors in proportion.", "The states at the Fermi level are averaged over about 0.1 eV.", "A label such as Au1 counts that element's sites, in the structure's order.", "Our list of phases has no other structure of this formula, so none was compared."], "structure": {"cell": {"a": 4.002, "c": 31.783}, "sites": [["Ag", "2a", 0, 0, 0], ["Au", "2b", 0, 0, 0.5], ["Au", "4e", 0, 0, 0.299], ["Au", "8g", 0, 0.5, 0.0699], ["Ga", "4e", 0, 0, 0.3768], ["Sb", "4e", 0, 0, 0.2123]], "relaxed_in": "r²SCAN", "before_relaxation": {"source": "a calculated one from the Alexandria database", "space_group": "I4/mmm", "cell": {"a": 4.048, "c": 32.015}, "sites": [["Ag", "2a", 0, 0, 0], ["Au", "2b", 0, 0, 0.5], ["Au", "4e", 0, 0, 0.2981], ["Au", "8g", 0, 0.5, 0.0699], ["Ga", "4e", 0, 0, 0.3765], ["Sb", "4e", 0, 0, 0.2111]]}}, "values": {"formation_energy_eV_per_atom": -0.045, "energy_above_hull_meV_per_atom": 68, "cohesive_energy_eV_per_atom": 3.18, "band_gap_eV": 0.0, "states_at_fermi_level_per_eV_per_atom": 0.4, "unenhanced_sommerfeld_coefficient_mJ_per_K2_per_mol_of_atoms": 0.94, "density_g_per_cm3": 12.2, "volume_Å3_per_atom": 21.21, "magnetic_order": "none", "formation_energy_with_spin_orbit_eV_per_atom": -0.053, "band_gap_with_spin_orbit_eV": 0.0, "states_at_fermi_level_with_spin_orbit_per_eV_per_atom": 0.38, "dimensions_of_bonding": 3, "is_polar": false, "nearest_neighbours_Å": {"Au–Ga": 2.47, "Au–Sb": 2.76, "Ag–Au": 2.83}, "neighbours": {"Ag": "12 Au (4 at 2.83 and 8 at 2.99 Å) [cuboctahedron]", "Au1": "4 Ag at 2.83 Å and 8 Au at 2.99 Å [cuboctahedron]", "Au2": "1 Ga at 2.47 Å and 5 Sb (1 at 2.76 and 4 at 2.85 Å)", "Au3": "2 Ga at 2.62 Å, 6 Au (4 at 2.83 and 2 at 2.99 Å) and 2 Ag at 2.99 Å", "Ga": "5 Au (1 at 2.47 and 4 at 2.62 Å)", "Sb": "5 Au (1 at 2.76 and 4 at 2.85 Å) [square pyramid]"}, "shortest_distances_of_other_pairs_Å": {"Sb–Sb": 3.71}, "lowest_mixture_of_other_formulas": [{"formula": "Au3Ga2", "space_group": "Pnma", "share_of_atoms": 0.417, "formation_energy_eV_per_atom": -0.187, "structure_is_from": "Alexandria"}, {"formula": "AgAu3", "space_group": "Pm-3m", "share_of_atoms": 0.333, "formation_energy_eV_per_atom": -0.06, "structure_is_from": "the Materials Project"}, {"formula": "AuSb2", "space_group": "Pa-3", "share_of_atoms": 0.25, "formation_energy_eV_per_atom": -0.059, "structure_is_from": "the Materials Project"}], "energy_above_that_mixture_meV_per_atom": 68}, "notes_on_the_results": {"notes": ["The formation energy is relative to fcc Ag, fcc Au, α-Ga and rhombohedral Sb.", "No lower state came from starting with parallel spins."]}, "run_times": {"relaxation_and_ground_state": ["The learned potential PET-MAD, first guess at the structure, which DFT may not use (12 atoms): 43 s on 4 vCPUs (AMD EPYC).", "r²SCAN single point, 5 runs (12 atoms): from 16 s (243 k-points, light settings) to 29 s (243 k-points, spin-polarised, light settings) on 4 vCPUs (Intel Xeon), summing to 2.1 min.", "r²SCAN relaxation (12 atoms, 243 k-points, 5 steps): 8 s on 16 vCPUs (AMD EPYC).", "r²SCAN single point with band energies (12 atoms, 200 k-points, bands at 106 k-points): 11 s on 16 vCPUs (AMD EPYC).", "r²SCAN single point with density of states (12 atoms, 81 k-points, 648-point k-mesh for the density of states): 32 s on 4 vCPUs (Intel Xeon).", "r²SCAN+SOC single point with density of states (12 atoms, 81 k-points, 648-point k-mesh for the density of states): 21 s on 16 vCPUs (AMD EPYC).", "Together these used 24 vCPU-minutes."]}}